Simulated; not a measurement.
{"formula": "Ca6Tc3O14", "space_group": "P3", "property": "a calculation that gave no result", "of": {"calculation": "magnetocrystalline anisotropy", "settings": {"functional": "r2SCAN", "self-consistent": false}}, "method": {"name": "magnetocrystalline anisotropy, for the crystal as relaxed in r²SCAN", "program": "dft"}, "notes": ["The remaining notes are on the crystal's structure and ground state.", "r²SCAN can choose the wrong magnetic order, or give one to a crystal that really has none."], "caution": "The crystal's structure or ground state is in some doubt; see the notes after the results.", "structure": {"cell": {"a": 8.192, "c": 5.28}, "sites": [["Ca", "3d", 0.0107, 0.4609, 0], ["Ca", "3d", 0.2888, 0.1935, 0.457], ["Tc", "1a", 0, 0, 0.0033], ["Tc", "1b", "1/3", "2/3", 0.5441], ["Tc", "1c", "2/3", "1/3", 0.6287], ["O", "1a", 0, 0, 0.6601], ["O", "1b", "1/3", "2/3", 0.2061], ["O", "3d", 0.0796, 0.2232, 0.1722], ["O", "3d", 0.2026, 0.7596, 0.692], ["O", "3d", 0.4415, 0.2448, 0.8428], ["O", "3d", 0.5301, 0.1076, 0.4118]], "relaxed_in": "r²SCAN", "starting_structure": "a calculated one from the Alexandria database"}, "ground_state": {"method": "r²SCAN", "program": "dft", "energy_above_hull_meV_per_atom": 62, "magnetic_order": "ferrimagnetic", "kind_of_order_is_decided_in_this_method": false}, "notes_on_the_results": {"notes": ["The anisotropy is not settled, since second variation couldn't be solved, and self-consistent runs alone aren't made for an order of so low a symmetry. The finest k-mesh has 140 points, with a smearing of 0.1 eV.", "The remaining notes are on the crystal's structure and ground state.", "The magnetic order is undecided, since the lowest states are too close to rank with confidence.", "The gap depends on the order: in r²SCAN and on the same k-points, another state, with opposed spins and no net moment, has a gap of 0.22 eV.", "A distortion to a lower symmetry strains the crystal by up to 0.7% and shifts atoms by up to 0.09 Å, which is averaged out in the structure that is given.", "Without a U, the gap in r²SCAN of a compound with moments on an open d shell can be several times too narrow."]}, "run_times": {"this_calculation": ["r²SCAN single point with force-theorem magnetic anisotropy, stopped by an error (23 atoms, 140 k-points, spin-polarised): 5.8 min on 16 vCPUs (Intel Xeon).", "r²SCAN single point (23 atoms, 140 k-points, spin-polarised): 90 s on 16 vCPUs (AMD EPYC).", "pymatgen, Ewald sums of magnetic dipoles: 1 s on 4 vCPUs (Intel Xeon).", "Together these used 1.9 vCPU-hours."]}}